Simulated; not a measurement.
{"formula": "TaS3", "space_group": "P2_1/m", "property": "refractive index and optical absorption", "method": {"name": "r²SCAN+rVV10 by independent particles, moved to HSE06's gap, without excitons, local fields, phonons or spin–orbit coupling", "program": "dft", "known_error": "In our tests on 54 crystals with direct gaps over 1.2 eV, it missed the refractive index measured below the gap by 3% on average, while Abbe numbers were about a quarter too high, and absorption near the edge was often only half the measured."}, "notes": ["Local fields would lower the index and the absorption most for light polarised perpendicular to its layers. In our tests on four layered semiconductors, that index less the one within the layers was 0.2 to 0.6 too high, so a large birefringence may be half the real one, and a small one many times too small or of the wrong sign.", "Coordinates of k are in the reciprocal axes of the conventional cell.", "The remaining notes are on the crystal's structure and ground state.", "A crystal with this formula and space group has been made, but this one began from another, predicted structure, and needn't have the same arrangement of atoms."], "caution": "Some of these results are doubtful; see the notes after them.", "structure": {"cell": {"a": 9.404, "b": 3.386, "c": 9.869, "beta": 107.43}, "sites": [["Ta", "2e", 0.0529, 0.25, 0.3294], ["Ta", "2e", 0.37, 0.25, 0.8078], ["S", "2e", 0.1157, 0.25, 0.6028], ["S", "2e", 0.4307, 0.25, 0.0896], ["S", "2e", 0.5901, 0.25, 0.3679], ["S", "2e", 0.7387, 0.25, 0.6007], ["S", "2e", 0.7983, 0.25, 0.1297], ["S", "2e", 0.9188, 0.25, 0.8396]], "relaxed_in": "r²SCAN+rVV10", "starting_structure": "a guess, made by putting other elements into another crystal's structure, and relaxing or resizing it with learned potentials"}, "values": {"refractive_index_at_long_wavelengths": 3.68, "electronic_permittivity": 13.6, "refractive_index_at_589_nm": 4.1, "refractive_index_at_589_nm_by_polarisation": {"at 16° from a": 3.3, "along b": 3.56, "at 34° from c": 5.22}, "birefringence_at_long_wavelengths": 1.136, "birefringence_at_589_nm": 1.916, "abbe_number": null, "onset_of_direct_absorption_at_1_per_μm_eV": 0.88, "onset_above_band_gap_eV": 0.4, "onset_of_direct_absorption_at_10_per_μm_eV": 1.78, "direct_absorption_at_589_nm_per_μm": 17, "efficiency_of_an_ideal_solar_cell_0.5_μm_thick_by_direct_absorption_percent": 10.9}, "ground_state": {"method": "r²SCAN+rVV10", "program": "dft", "energy_above_hull_meV_per_atom": 8, "magnetic_order": "none"}, "notes_on_the_results": {"notes": ["Every transition is moved up by 0.36 eV, which makes the least direct gap 0.74 eV, as in HSE06. The band gap in HSE06 is 0.48 eV, and without phonons nothing is absorbed between the two.", "The transition across r²SCAN+rVV10's least direct gap, at a point near k = (0.44, 0.05, −0.04), is weak: its Kane energy 2|p|²/m is 0.02 eV, as a mean over polarisations. The first transition at that point whose mean Kane energy is 1 eV or more lies 1.61 eV higher.", "Some polarisation reaches 1 per μm at 0.78 eV, and at 0.92 eV all of them do, a spread of 0.14 eV. The first polarisation lies nearly perpendicular to the bc plane and the last at 18° from c, 67° apart.", "Up to 8 eV, the mean ε₂, smoothed, has peaks of 15 at 3.1 eV and 13 at 5.2 eV.", "Light of 589 nm lies above the direct gap, so the index there is the real part of a complex one, which we haven't tested and which can change fast with the wavelength. The mean index rises by 0.2025 from 656 to 486 nm, for an Abbe number of 15.3, which doesn't count, since the crystal absorbs at or near those wavelengths.", "Sunlight (AM1.5G) offers 66.8 mA/cm² above the band gap of 0.48 eV, of which a film 500 nm thick on a mirror, with no reflection at its front, absorbs 53.6 by direct transitions. With only the radiative loss of a perfect absorber with that gap, a film's efficiency would be 10.9%.", "The onsets share the error of HSE06's gap. In our tests on 27 semiconductors to which it gave under 1 eV, HSE06 missed the measured gap by 0.2 eV on average.", "The remaining notes are on the crystal's structure and ground state.", "The crystal lies 8 meV per atom above another structure of this formula, a measured one (COD 4514335) in space group P2_1/m too but with its atoms arranged differently.", "In r²SCAN+rVV10, a gap as narrow as this crystal's is often half the real one, or less."]}, "run_times": {"this_property": ["HSE06 single point with band energies, 3 runs (16 atoms, 48 k-points): from 31 s (bands at 15 k-points) to 38 s (bands at 5 k-points) on 16 vCPUs (AMD EPYC), summing to 1.7 min.", "HSE06 single point (16 atoms, 48 k-points): 48 s on 16 vCPUs (AMD EPYC).", "r²SCAN+rVV10 single point with independent-particle optics, 2 runs (16 atoms, 108 k-points): 16 s (1 k-point for the optics, 40 empty bands) and 5.6 min (79 empty bands) on 16 vCPUs (AMD EPYC).", "Together these used 2.2 vCPU-hours."]}}